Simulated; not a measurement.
{"film": "amorphous silicon oxycarbide with 9% C and no H", "guest": "Fe", "charge": "0", "method": "Plane-wave PAW DFT in our DFT code, at Γ, in fixed periodic cells with one added atom of the guest. Many starts were proposed by a learned potential, and r²SCAN found every structure here, with a cutoff of 330 eV, coarse grids and a held total spin. Energies are single points at those structures, with a free spin and the program's search for lower electronic states, in r²SCAN, r²SCAN+rVV10 and PBEsol at 570 eV, and in HSE06 and DD-PBE0 at 510 eV. (The cutoffs are smooth, and the program's warnings quote their upper ends, 10% higher.) Another method may prefer another site, spin or path than r²SCAN's. DD-PBE0 is PBE0 with 1/ε∞ of exact exchange, here 0.39. A full shell with a wide gap was tested for a magnetic state only in r²SCAN. There is no spin–orbit coupling, and no thermal or zero-point term. A cell's highest filled and lowest empty Kohn–Sham levels are given where they lie at the guest, shifted for its images, which can put them outside the gap.", "cells": "The film is modelled by 5 periodic cells, with no surface, which were chosen from 12 for a low energy and a wide gap. Each was built from chosen groups, with no dangling bond, by Wooten, Winer and Weaire's bond switching on our own rough springs, at a chosen 2.3 g/cm³, so its chemistry is assumed, and a deposited film has more defects. The learned potential PET-MAD-S 1.6 then relaxed each, with or without a brief anneal, and kept whichever of 50 or more local disturbances lowered it, and r²SCAN+rVV10 relaxed it to zero stress. This record uses 3 of them.", "check_against_measurements": "This film and charge haven't been checked. In the method's main check, which it missed, singly charged ions' barriers in SiO₂ and As₂Se₃ were about a quarter too low. Six looser comparisons were from 56% too low to 31% too high, and four disputed or doubtful measurements were missed by factors of 2 to 9.", "known_errors": "Cells' barriers scatter by a median 21% of their mean. A missed chain leaves a barrier too high, and a missed site too low. Searched twice as hard from another seed, 11 barriers under 2.8 eV moved by a mean of 7% (37% at worst). Higher ones are usually too high: 11 moved by a mean of 12% (39% at worst), mostly downwards. The RPA, at r²SCAN's structures, differed from 113 full shells' barriers by a mean of 4%, and VASP's r²SCAN from 14 barriers by 1%. In cells four times as large, 9 barriers at charge +1 moved by a mean of 1.4%, and 3 other saddles weren't found again. Real films have rarer and deeper traps, and other defects, than a few small cells do.", "film_alone": {"atoms_in_a_cell": {"Si": 42, "C": 10, "O": 64}, "density_g_per_cm3": 2.38, "r²SCAN_permittivity_at_Γ_as_a_median_of_three_cells": {"static": 4.67, "optical": 2.57}, "gap_at_Γ_eV": {"r²SCAN": 5.34, "r²SCAN+rVV10": 5.29, "PBEsol": 4.69, "HSE06": 6.15, "DD-PBE0": 8.11}}, "definitions": "A cell's barrier is the highest top on the lowest chain of hops found that takes the guest from its lowest site to a site at least 10 Å away, and counts from the lowest site. The search, in r²SCAN, pulled the guest from the low sites in many directions, ran elastic bands between some of them, converged the saddles that mattered, and relaxed to both sides of each. The other methods were run only at the first site and r²SCAN's one or two highest tops, so they can miss their own highest. It's that atom's own barrier, with no field and no other defect. The charge is the whole cell's, and the barrier has no correction for its images. The film's strain energy is that of its atoms as they stand, with the guest taken away, over the untouched film. Its lasting change compares the last site with the first, each emptied and relaxed. Two of the film's atoms count as bonded up to 0.33 Å over their covalent radii's sum, unless both are Si, Ge, B or P and they share two or more N, O or C neighbours. A bond is listed as broken or made only if their distance also changes by over 0.5 Å, and a metal's contacts with metals, Si or Ge aren't listed.", "this_charge's_mean_energy_over_the_stablest_at_mid-gap_eV": {"r²SCAN": 0.0, "HSE06": 0.0}, "mean_barrier_eV": {"r²SCAN": 2.47, "r²SCAN+rVV10": 2.44, "PBEsol": 2.42, "HSE06": 2.64, "DD-PBE0": 2.87}, "methods_spread_percent_of_r²SCAN's": 18, "methods_agree_on_the_cells'_order": false, "rates": {"about": "log₁₀ of the rate a second of such a move, from each method's mean barrier, with an assumed prefactor of 10¹³ a second, no field, and the film and the charge unchanged. An error of 0.2 eV is 1.5 powers of ten at 400 °C.", "100 °C": {"r²SCAN": -20.4, "r²SCAN+rVV10": -20.0, "PBEsol": -19.7, "HSE06": -22.7, "DD-PBE0": -25.8, "r²SCAN's_slowest_and_fastest_cells": [-26.1, -9.3]}, "400 °C": {"r²SCAN": -5.5, "r²SCAN+rVV10": -5.3, "PBEsol": -5.1, "HSE06": -6.8, "DD-PBE0": -8.5, "r²SCAN's_slowest_and_fastest_cells": [-8.7, 0.7]}}, "by_cell": {"cell 1": {"search": "12 paths that a learned potential proposed, 939 pulls (75 of them drawing together atoms of the film that had lost a bond) and 18 bands met 199 sites and 68 converged saddles, in 25,822 force calls, of which the last 7,440 gained little or nothing.", "barrier_eV": {"r²SCAN": 2.88, "r²SCAN+rVV10": 2.82, "PBEsol": 2.63, "HSE06": 3.24, "DD-PBE0": 3.68}, "r²SCAN": {"lowest_site": {"film's_bonds_changed": {"broken": {"Si–O": 1}}, "neighbours_Å": "O 1.81, O 2.16, Si 2.39", "guest's_Bader_charge_e": 0.97, "cell's_moment_μB": 4.0, "guest's_Hirshfeld_moment_μB": 3.6, "highest_filled_level": {"over_the_film's_valence_edge_eV": 1.96, "share_on_the_guest": 0.92}, "lowest_empty_level": {"over_the_film's_valence_edge_eV": 4.0, "share_on_the_guest": 0.82}, "film's_strain_energy_eV": 4.37, "atoms_within_3.6_Å_of_the_guest_xyz": "O 1.62 0.50 0.65; O -0.91 1.12 -1.61; Si -1.26 -0.46 1.98; O -2.11 2.14 0.39; Si -1.31 2.63 -0.92; Si 2.31 0.20 2.07; O 0.10 3.26 -0.43; Si -1.74 0.40 -2.86; O -2.85 -0.75 1.73; O 1.25 0.12 3.31; O -0.85 -1.71 3.00; C -1.40 1.15 3.07"}, "highest_top": {"distance_from_the_lowest_site_Å": 3.8, "film's_bonds_changed_since_then": {"made": {"Si–O": 1}}, "neighbours_Å": "O 2.16, O 2.36", "guest's_Bader_charge_e": 0.57, "cell's_moment_μB": 4.0, "guest's_Hirshfeld_moment_μB": 3.31, "film's_strain_energy_eV": 0.63, "atoms_within_3.6_Å_of_the_guest_xyz": "O -0.47 -1.90 0.91; O 0.52 1.86 -1.36; O -1.52 2.09 0.12; O -1.94 -0.08 -1.76; Si -1.80 -1.34 1.71; O -2.80 -0.49 0.70; Si -0.28 2.94 -0.46; O 0.48 -2.95 -1.19; Si -2.99 -0.96 -0.85; Si -0.76 -3.28 -0.17; O 2.73 -2.12 0.14; O -1.70 -0.45 3.04; Si 0.61 1.84 -3.00; Si 2.07 -2.65 -1.24"}, "hops": [{"top_eV": 2.33, "neighbours_at_the_top_Å": "none (the nearest is O at 2.83)", "next_site_eV": 1.81, "neighbours_there_Å": "O 1.95, O 2.19, Si 2.36", "guest_moves_Å": 4.1, "film's_largest_move_Å": 1.5, "lesser_sites_passed": 1}, {"top_eV": 2.88, "neighbours_at_the_top_Å": "O 2.16, O 2.36", "next_site_eV": 2.52, "neighbours_there_Å": "O 1.94, O 2.09, O 2.49", "guest_moves_Å": 2.9, "film's_largest_move_Å": 1.1}, {"top_eV": 2.86, "neighbours_at_the_top_Å": "O 1.83, O 2.23, O 2.35", "next_site_eV": 1.32, "neighbours_there_Å": "O 1.81, O 2.04, O 2.26, Si 2.35", "guest_moves_Å": 3.0, "film's_largest_move_Å": 1.0}, {"top_eV": 2.72, "neighbours_at_the_top_Å": "O 1.86, O 2.16, O 2.16, Si 2.35, C 2.47", "next_site_eV": 2.29, "neighbours_there_Å": "O 1.85, O 2.01, C 2.09, O 2.40", "guest_moves_Å": 2.8, "film's_largest_move_Å": 1.0, "lesser_sites_passed": 1}, {"top_eV": 2.87, "neighbours_at_the_top_Å": "O 2.06, O 2.11, O 2.21, O 2.48", "next_site_eV": 2.03, "neighbours_there_Å": "O 2.14, O 2.17, O 2.38, Si 2.44, O 2.46", "guest_moves_Å": 2.8, "film's_largest_move_Å": 1.3, "lesser_sites_passed": 2}, {"top_eV": 2.6, "neighbours_at_the_top_Å": "O 2.01", "next_site_eV": 2.29, "neighbours_there_Å": "O 2.09", "guest_moves_Å": 3.7, "film's_largest_move_Å": 0.5, "lesser_sites_passed": 2}], "film's_bonds_changed_at_the_end": {"made": {"Si–O": 1}}, "lasting_change_in_the_film_eV": 0.0}}, "cell 2": {"search": "186 pulls and 16 bands met 60 sites and 25 converged saddles, in 6,575 force calls, of which the last 3,866 gained little or nothing.", "barrier_eV": {"r²SCAN": 1.65, "r²SCAN+rVV10": 1.63, "PBEsol": 1.89, "HSE06": 1.74, "DD-PBE0": 1.83}, "r²SCAN": {"lowest_site": {"film's_bonds_changed": {"broken": {"Si–O": 1}}, "neighbours_Å": "O 1.81, O 2.17, Si 2.37", "guest's_Bader_charge_e": 1.03, "cell's_moment_μB": 4.0, "guest's_Hirshfeld_moment_μB": 3.56, "highest_filled_level": {"over_the_film's_valence_edge_eV": 1.99, "share_on_the_guest": 0.35}, "lowest_empty_level": {"over_the_film's_valence_edge_eV": 3.93, "share_on_the_guest": 0.83}, "film's_strain_energy_eV": 4.86, "atoms_within_3.6_Å_of_the_guest_xyz": "O -1.14 0.52 1.30; O 1.34 1.50 -0.82; Si -0.99 -0.72 -2.03; O 0.58 -1.02 -2.62; Si -2.39 1.43 0.88; O -2.24 2.06 -0.62; Si 0.75 3.07 -0.98; Si 2.43 1.10 -2.05; O -0.09 3.47 0.30; O 3.06 -0.33 -1.71"}, "highest_top": {"distance_from_the_lowest_site_Å": 4.9, "film's_bonds_changed_since_then": {"made": {"Si–O": 1}}, "neighbours_Å": "O 2.22", "guest's_Bader_charge_e": 0.21, "cell's_moment_μB": 4.0, "guest's_Hirshfeld_moment_μB": 3.86, "highest_filled_level": {"over_the_film's_valence_edge_eV": 4.31, "share_on_the_guest": 0.84}, "film's_strain_energy_eV": 0.07, "atoms_within_3.6_Å_of_the_guest_xyz": "O -1.34 -1.50 0.96; O 0.63 1.48 2.04; O 2.76 0.52 1.00; O -2.94 0.54 1.03; Si -0.57 -2.69 1.81; O 0.74 -3.13 0.95; Si -2.89 -1.08 1.36; Si 2.16 1.02 2.41"}, "hops": [{"top_eV": 1.43, "neighbours_at_the_top_Å": "O 1.92, Si 2.44", "next_site_eV": 0.38, "neighbours_there_Å": "O 1.81, Si 2.34, O 2.54", "guest_moves_Å": 0.9, "film's_largest_move_Å": 2.2, "lesser_sites_passed": 2}, {"top_eV": 1.64, "neighbours_at_the_top_Å": "none (the nearest is O at 3.12)", "next_site_eV": 1.49, "neighbours_there_Å": "O 2.17", "guest_moves_Å": 3.5, "film's_largest_move_Å": 1.1}, {"top_eV": 1.65, "neighbours_at_the_top_Å": "O 2.22", "next_site_eV": 0.94, "neighbours_there_Å": "O 1.86, Si 2.39, O 2.43", "guest_moves_Å": 3.0, "film's_largest_move_Å": 1.0}, {"top_eV": 1.64, "neighbours_at_the_top_Å": "Si 2.71", "next_site_eV": 1.39, "neighbours_there_Å": "O 2.25, O 2.31, Si 2.53", "guest_moves_Å": 10.8, "film's_largest_move_Å": 1.0, "lesser_sites_passed": 5}], "film's_bonds_changed_at_the_end": {"made": {"Si–O": 1}}, "lasting_change_in_the_film_eV": 0.0}}, "cell 3": {"search": "11 paths that a learned potential proposed, 367 pulls (16 of them drawing together atoms of the film that had lost a bond) and 56 bands met 106 sites and 45 converged saddles, in 15,228 force calls, of which the last 7,206 gained little or nothing.", "barrier_eV": {"r²SCAN": 2.89, "r²SCAN+rVV10": 2.89, "PBEsol": 2.73, "HSE06": 2.94, "DD-PBE0": 3.11}, "r²SCAN": {"lowest_site": {"film's_bonds_changed": {"broken": {"Si–C": 2}}, "neighbours_Å": "C 2.07, O 2.12, C 2.14, O 2.23", "guest's_Bader_charge_e": 1.19, "cell's_moment_μB": 4.0, "guest's_Hirshfeld_moment_μB": 3.52, "highest_filled_level": {"over_the_film's_valence_edge_eV": 1.89, "share_on_the_guest": 0.88}, "lowest_empty_level": {"over_the_film's_valence_edge_eV": 3.57, "share_on_the_guest": 0.81}, "film's_strain_energy_eV": 3.41, "atoms_within_3.6_Å_of_the_guest_xyz": "C 0.29 2.03 0.28; O 1.68 -0.75 1.04; C -2.12 -0.10 -0.33; O -0.59 -2.10 0.42; Si -0.15 1.91 2.06; Si -2.23 -1.79 0.26; Si -2.11 0.40 -2.09; O -1.15 1.75 -2.18; Si -0.98 2.73 -0.86; O 0.68 0.74 2.88; Si -2.73 1.19 0.87; O -1.72 1.43 2.16; Si 2.26 -2.22 0.53; O 1.89 -2.49 -1.01; Si 1.99 -0.18 2.67; Si 1.93 2.79 0.15; O -1.48 -0.80 -3.09"}, "highest_top": {"distance_from_the_lowest_site_Å": 3.0, "film's_bonds_changed_since_then": {"made": {"Si–C": 2}}, "neighbours_Å": "O 2.16", "guest's_Bader_charge_e": 0.29, "cell's_moment_μB": 4.0, "guest's_Hirshfeld_moment_μB": 3.88, "highest_filled_level": {"over_the_film's_valence_edge_eV": 3.24, "share_on_the_guest": 0.76}, "lowest_empty_level": {"over_the_film's_valence_edge_eV": 4.76, "share_on_the_guest": 0.51}, "film's_strain_energy_eV": 0.24, "atoms_within_3.6_Å_of_the_guest_xyz": "O -2.12 -0.38 -0.13; O -1.84 2.15 0.70; Si -2.07 -1.85 -1.06; Si -2.77 0.80 0.91; O 1.28 -2.26 1.70; O 0.83 -0.24 3.13; O -0.95 -2.44 -2.14; Si -0.59 0.54 3.35; O 0.67 -3.42 -0.42"}, "hops": [{"top_eV": 2.03, "neighbours_at_the_top_Å": "C 2.05, C 2.15, O 2.25, Si 2.82", "next_site_eV": 1.29, "neighbours_there_Å": "C 2.05, C 2.13, Si 2.29, O 2.56", "guest_moves_Å": 0.5, "film's_largest_move_Å": 1.4}, {"top_eV": 2.89, "neighbours_at_the_top_Å": "O 2.16", "next_site_eV": 1.5, "neighbours_there_Å": "O 1.83, Si 2.31, O 2.33", "guest_moves_Å": 4.1, "film's_largest_move_Å": 2.3, "lesser_sites_passed": 1}, {"top_eV": 2.63, "neighbours_at_the_top_Å": "Si 2.33, O 2.44, O 2.49", "next_site_eV": 1.41, "neighbours_there_Å": "O 1.79, Si 2.33", "guest_moves_Å": 1.9, "film's_largest_move_Å": 1.0}, {"top_eV": 2.79, "neighbours_at_the_top_Å": "O 2.08", "next_site_eV": 1.38, "neighbours_there_Å": "O 1.80, Si 2.33", "guest_moves_Å": 1.3, "film's_largest_move_Å": 2.2}, {"top_eV": 2.86, "neighbours_at_the_top_Å": "O 2.37", "next_site_eV": 1.69, "neighbours_there_Å": "O 1.83, O 2.08, Si 2.33", "guest_moves_Å": 2.7, "film's_largest_move_Å": 1.2, "lesser_sites_passed": 1}, {"top_eV": 2.29, "neighbours_at_the_top_Å": "O 2.27, Si 2.33, O 2.45, O 2.46", "next_site_eV": 1.47, "neighbours_there_Å": "O 1.83, O 2.35, Si 2.42, O 2.45", "guest_moves_Å": 2.5, "film's_largest_move_Å": 1.2}], "film's_bonds_changed_at_the_end": {"broken": {"Si–O": 1}, "made": {"Si–C": 2}}, "lasting_change_in_the_film_eV": -2.81}}}, "doubts": ["Some of these results are doubtful; see the notes after them."], "notes_on_the_results": {"doubts": ["At the highest top in cell 2, the program questions the state or energy in DD-PBE0 (changed_orbitals)."]}, "run_times": ["further relaxations at one charge, in r²SCAN at the searches' cutoff, in our DFT code, 3 runs (117 atoms): 165 to 245 s each on one H100.", "a stretch of the search for hops, in r²SCAN at the searches' cutoff, in our DFT code, 8 runs (117 atoms): 603 to 4,266 s each on one H100.", "searches for saddles and their ends with a learned potential, and not DFT, 4 runs (117 atoms): 234 to 487 s each on one shared H100.", "saddles from proposed paths, in r²SCAN at the searches' cutoff, in our DFT code, 2 runs (117 atoms): 846 to 1,446 s each on one H100.", "bands that could complete a lower chain, in r²SCAN at the searches' cutoff, in our DFT code (117 atoms): 180 s on one H100.", "single points in r²SCAN, with the search for lower states, in our DFT code, 10 runs (116 to 117 atoms): 118 to 1,817 s each on 8 vCPUs (AMD EPYC 9755).", "single points in r²SCAN, then r²SCAN+rVV10, then PBEsol, with the search for lower states, in our DFT code, 9 runs (117 atoms): 295 to 830 s each on 8 vCPUs (AMD EPYC 9755).", "single points in HSE06, then DD-PBE0, with the search for lower states, in our DFT code, 9 runs (117 atoms): 42 to 85 s each on one H100.", "relaxations of the film with the guest taken out, in r²SCAN at the searches' cutoff, in our DFT code, 3 runs (116 atoms): 173 to 233 s each on 4 vCPUs (AMD EPYC 9755)."]}